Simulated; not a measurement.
{"formula": "La2AgScSe5", "space_group": "Cmc2_1", "property": "electric field gradients and quadrupole couplings", "method": {"name": "r²SCAN+rVV10", "program": "dft", "known_error": "In our tests on 74 crystals, 83 quadrupole couplings of various elements lay typically 10% from the measured ones, and within 25% four times in five, though small ones can be far off."}, "notes": ["The gradients are for atoms at rest. Vzz is the tensor's principal value of largest size. A coupling is the size of eQVzz/h, for the isotope's tabulated quadrupole moment Q (Stone, IAEA, INDC(NDS)-0833, 2021). A site's number counts its element's sites in the structure's order.", "The remaining notes are on the crystal's structure and ground state.", "r²SCAN+rVV10 puts Cu's and Ag's filled d levels too high, so such a compound's gap is typically 0.6 to 1.1 eV too narrow, and can close."], "caution": "Some of these results are doubtful; see the notes after them.", "values": {"sites": {"Ag": {"Vzz_1e21_V_per_m2": 10.0, "asymmetry": 0.27}, "La1": {"Vzz_1e21_V_per_m2": 5.69, "asymmetry": 0.35, "isotope": "139La", "quadrupole_coupling_size_MHz": 28.3, "highest_NQR_line_MHz": 6.0}, "La2": {"Vzz_1e21_V_per_m2": -8.16, "asymmetry": 0.69, "isotope": "139La", "quadrupole_coupling_size_MHz": 40.6, "highest_NQR_line_MHz": 8.27}, "Sc": {"Vzz_1e21_V_per_m2": -2.66, "asymmetry": 0.39, "Vzz_axis": "towards a neighbouring Se", "isotope": "45Sc", "quadrupole_coupling_size_MHz": 14.1, "highest_NQR_line_MHz": 2.98}, "Se1": {"Vzz_1e21_V_per_m2": 3.62, "asymmetry": 0.75}, "Se2": {"Vzz_1e21_V_per_m2": 4.42, "asymmetry": 0.79}, "Se3": {"Vzz_1e21_V_per_m2": -2.34, "asymmetry": 0.2}, "Se4": {"Vzz_1e21_V_per_m2": -7.65, "asymmetry": 0.47}, "Se5": {"Vzz_1e21_V_per_m2": -6.1, "asymmetry": 0.96}}}, "structure": {"cell": {"a": 4.132, "b": 17.366, "c": 12.358}, "sites": [["Ag", "4a", 0, 0.0572, 0], ["La", "4a", 0, 0.3728, 0.1464], ["La", "4a", 0, 0.3888, 0.7671], ["Sc", "4a", 0, 0.3049, 0.4427], ["Se", "4a", 0, 0.0038, 0.6854], ["Se", "4a", 0, 0.1461, 0.4524], ["Se", "4a", 0, 0.1967, 0.0985], ["Se", "4a", 0, 0.2134, 0.7948], ["Se", "4a", 0, 0.4491, 0.3822]], "relaxed_in": "r²SCAN+rVV10", "starting_structure": "a calculated one from the Alexandria database"}, "ground_state": {"method": "r²SCAN+rVV10", "program": "dft", "energy_above_hull_meV_per_atom": 44, "magnetic_order": "none"}, "notes_on_the_results": {"notes": ["Where the asymmetry is near 1, Vzz's sign and axis say little."]}, "run_times": {"this_property": ["r²SCAN+rVV10 single point with electric field gradients (18 atoms, 120 k-points): 25 s on 16 vCPUs (AMD EPYC)."]}}